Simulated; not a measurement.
{"formula": "Np3S5", "space_group": "Pnma", "property": "refractive index and optical absorption", "method": {"name": "r²SCAN by independent particles, moved to HSE06's gap, without excitons, local fields, phonons or spin–orbit coupling", "program": "dft", "known_error": "We have no test on magnets, and in our tests on 54 other crystals with direct gaps over 1.2 eV, it missed the refractive index measured below the gap by 3% on average."}, "notes": ["Spin–orbit coupling, which is left out, splits a partly filled f shell, and may change the gap and this spectrum markedly.", "The onsets share the error of HSE06's gap. We have no test on such magnets, and in our tests on four magnetic dioxides of actinides HSE06 missed the measured gap by 0.3 eV on average.", "The remaining notes are on the crystal's structure and ground state.", "A partly filled 5f shell has several states in r²SCAN, and a calculation can end in one that is up to 0.1 eV per atom above the lowest, with another gap and another ranking of the magnetic orders.", "The ground state's moments on neptunium are the spins alone, without the orbital moments that spin–orbit coupling brings. The real moments on neptunium, and their order, may be quite different, or they may vanish.", "r²SCAN puts the filled 5f levels of neptunium too high and the empty ones too low, so the real gap may be much wider than r²SCAN's.", "The ground state's band edges weren't searched for again with spin–orbit coupling, so its gap with that may be too wide. The ground state's two gaps alone don't show whether spin–orbit coupling has inverted the bands.", "With spin–orbit coupling a gap in r²SCAN is usually too narrow, unless the bands are inverted, so it needn't be nearer the real one than the gap without.", "r²SCAN can choose the wrong magnetic order, or give one to a crystal that really has none."], "caution": "The crystal's structure or ground state is in some doubt; see the notes after the results.", "structure": {"cell": {"a": 11.858, "b": 8.094, "c": 7.486}, "sites": [["Np", "4c", 0.0052, 0.25, 0.06], ["Np", "8d", 0.1761, 0.0026, 0.522], ["S", "4c", 0.0012, 0.25, 0.4563], ["S", "4c", 0.1883, 0.25, 0.8341], ["S", "4c", 0.2877, 0.25, 0.3081], ["S", "8d", 0.0967, 0.5373, 0.1665]], "relaxed_in": "r²SCAN", "starting_structure": "a measured one from the Crystallography Open Database"}, "values": {"refractive_index_at_long_wavelengths": 3.09, "electronic_permittivity": 9.55, "refractive_index_at_589_nm": 3.02, "refractive_index_at_589_nm_by_polarisation": {"along a": 2.94, "along b": 2.97, "along c": 3.14}, "birefringence_at_long_wavelengths": 0.189, "birefringence_at_589_nm": 0.208, "abbe_number": null, "onset_of_direct_absorption_at_1_per_μm_eV": 1.17, "onset_above_band_gap_eV": 0.03, "onset_of_direct_absorption_at_10_per_μm_eV": 1.55, "direct_absorption_at_589_nm_per_μm": 16, "efficiency_of_an_ideal_solar_cell_0.5_μm_thick_by_direct_absorption_percent": 31.8}, "ground_state": {"method": "r²SCAN", "program": "dft", "energy_above_hull_meV_per_atom": 0, "magnetic_order": "ferromagnetic", "kind_of_order_is_decided_in_this_method": false}, "notes_on_the_results": {"notes": ["Every transition is moved up by 0.81 eV, which makes the least direct gap 1.15 eV, as in HSE06. That is also its band gap.", "The transition across r²SCAN's least direct gap, at Γ, is weak: its Kane energy 2|p|²/m is 0.35 eV, as a mean over polarisations (0.00 along a, 1.1 along b and 0.00 along c). That is summed over the 2 transitions within about 0.03 eV of the lowest. The first transition at that point whose mean Kane energy is 1 eV or more lies 2.29 eV higher.", "Some polarisation reaches 1 per μm at 1.15 eV, and at 1.43 eV all of them do, a spread of 0.28 eV. By axis, it is first reached at 1.40 eV along a, 1.15 eV along b and 1.43 eV along c.", "Up to 8 eV, the mean ε₂, smoothed by 0.1 eV, has a peak of 5.8 at 1.8 eV.", "Light of 589 nm lies above the direct gap, so the index there is the real part of a complex one, which we haven't tested and which can change fast with the wavelength. The mean index doesn't rise from 656 nm to 486, where it is 3.09 and 2.90, so it has no Abbe number.", "The mean indices, the absorption, its onsets and the efficiency are from n and k averaged over the three principal polarisations, whose permittivities are the eigenvalues of the complex tensor. The electronic permittivity is the mean of those eigenvalues in the static limit, and so needn't be the mean index squared. At 589 nm the three polarisations have indices of 2.94, 2.97 and 3.14, and coefficients 4πk/λ of 19, 17 and 12 per μm. Where the polarisations differ much, a real film or powder can be far from their mean, depending on its grains' size and orientation.", "Sunlight (AM1.5G) offers 42.6 mA/cm² above the band gap of 1.15 eV, of which a film 500 nm thick on a mirror, with no reflection at its front, absorbs 40.6. With only the radiative loss of a perfect absorber with that gap, a film's efficiency would be 31.8%. That is as uncertain as the absorption near the edge.", "The shift exceeds the gap that it corrects, so the strength of the absorption near the edge is uncertain. Where that absorption is strong, the index is uncertain too, even at long wavelengths. A first run for the transitions at the least direct gap, which isn't listed, settled in another electronic state. It was repeated from the ground state's saved density, and its time includes finding that density again. That density is from an SCF without the optical output, with a smearing of 0.05 eV, starting moments of up to 3.66 μB (the ground state's reach 3.66) and the setting mixing: {negative_modes: turned, algorithm: broyden, beta: 0.15}. The listed iterations are the optical run's alone. In a magnet one shift for all transitions is crude, and those within an ion's own shell, which colour many such crystals, are missing. With Np, spin–orbit coupling could lower the edge by anything from almost nothing to about 1.2 eV, and no value from this spectrum is corrected for that. If p, d or f levels of Np form a band edge, spin–orbit coupling mixes them, which can brighten a weak or forbidden transition, though not one that parity forbids, and can shrink the spread between polarisations. r²SCAN misplaces the f levels of Np, so the transitions from or to them are unreliable.", "The remaining notes are on the crystal's structure and ground state.", "The magnetic order is undecided, since the runs disagree on how the lowest states rank.", "The magnetic order is in doubt, since the runs that ranked the orders may have filled the orbitals differently.", "Spin–orbit coupling's changes are from two runs, with it and without it. The run without it is a repeat by direct minimisation, since a first one ended in another state. The run without it has the ground state's energy to within 3 meV per atom, and no repeat with it ended clearly lower, though a few starts can't rule out a lower state."]}, "run_times": {"this_property": ["HSE06 single point with band energies, 2 runs (32 atoms, 12 k-points, bands at 6 k-points, spin-polarised): 17 to 23 min each on 32 vCPUs (AMD EPYC).", "PBEsol+U single point, with its SCF unconverged (32 atoms, 4 k-points, spin-polarised): 3.1 min on 4 vCPUs (AMD EPYC).", "PBEsol+U single point, 2 runs (32 atoms, 4 k-points, spin-polarised): 64 s to 14 min each on 4 vCPUs (AMD EPYC).", "PBEsol+U search for the lowest filling of the orbitals (32 atoms, 4 k-points, spin-polarised, light settings): 18 min on 4 vCPUs (AMD EPYC).", "r²SCAN single point with independent-particle optics (32 atoms, 72 k-points, 278 empty bands, k·p interpolation between the k-points, spin-polarised): 34 min on 32 vCPUs (Intel Xeon).", "r²SCAN single point with independent-particle optics (32 atoms, 72 k-points, 1 k-point for the optics, 183 empty bands, spin-polarised): 41 min on 16 vCPUs (Intel Xeon).", "Together these used 53 vCPU-hours."]}}